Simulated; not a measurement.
{"formula": "MgRhPtGa", "space_group": "F-43m", "property": "plasma frequency and Fermi velocity", "method": {"name": "r²SCAN", "program": "The DFT code and BoltzTraP2 26.3.1", "known_error": "In our tests on 28 metals, its plasma frequencies missed the measured ones by 13% in the median and were mostly too high, most of all in the magnets Fe and FeSn, at 1.7 and 2.6 times the measured."}, "notes": ["BoltzTraP2 interpolated the bands from 120 irreducible k-points. The sums over the Fermi surface are at 300 K, without spin–orbit coupling. The plasma frequency is Drude's, unscreened. All electrons are taken to have one mean free path λ, which isn't calculated. Correlations that make electrons heavier are left out."], "values": {"plasma_frequency_eV": 5.36, "rms_fermi_velocity_1e5_m_per_s": 5.36, "resistivity_times_mean_free_path_1e-16_ohm_m2": 12.9}, "structure": {"cell": {"a": 6.12}, "sites": [["Mg", "4a", 0, 0, 0], ["Rh", "4c", 0.25, 0.25, 0.25], ["Pt", "4d", 0.75, 0.75, 0.75], ["Ga", "4b", 0.5, 0.5, 0.5]], "relaxed_in": "r²SCAN", "starting_structure": "a calculated one from the Alexandria database"}, "ground_state": {"method": "r²SCAN", "program": "dft", "energy_above_hull_meV_per_atom": 61, "magnetic_order": "none"}, "notes_on_the_results": {"notes": ["On their own k-mesh, these sums have 0.55 states per eV and atom at the Fermi level."]}, "run_times": {"this_property": ["r²SCAN single point with band energies, 3 runs (4 atoms, 9×9×9 k-mesh): from 7 s (bands at 56 k-points) to 13 s (bands at 320 k-points) on 4 vCPUs (AMD EPYC), summing to 30 s.", "BoltzTraP2, band interpolation and Boltzmann transport, 2 runs (4 atoms, 3 bands): 6 s (120 irreducible k-points) and 7 s (56 irreducible k-points) on 4 vCPUs (Intel Xeon).", "Together these used 2.9 vCPU-minutes."]}}